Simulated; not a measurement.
{"formula": "CrGa3", "space_group": "P4_2/mnm", "property": "magnetic ground state among collinear orders", "method": {"name": "r²SCAN", "program": "dft", "known_error": "On insulators without a U in our tests, it told rightly whether a magnet has a net moment or is an antiferromagnet in 124 of 135, missed measured ordered moments by 0.4 μB on average, and gave an order to 9 of 22 that really have none. Its competing phases and elements may have used any of our builds. Put on one zero, their energies agreed within 0.13 meV per atom in nine of ten, but about one magnetic run in fifty ended in another state."}, "notes": ["r²SCAN puts the magnetic metals Cr, Fe and Co too low in energy beside many of their compounds, so one that has been made can seem unstable, most of all where that element is among its competing phases.", "In an intermetallic compound, boride, carbide or silicide of a transition metal, the gap in r²SCAN can be too wide as well as too narrow."], "caution": "Some of these results are doubtful; see the notes after them.", "values": {"magnetic_order": "none", "kind_of_order_is_decided_in_this_method": true, "net_moment_μB_per_formula_unit": 0.0}, "structure": {"cell": {"a": 6.148, "c": 7.066}, "sites": [["Cr", "4f", 0.1289, 0.1289, 0], ["Ga", "4c", 0, 0.5, 0], ["Ga", "8j", 0.3286, 0.3286, 0.2518]], "relaxed_in": "r²SCAN", "starting_structure": "a calculated one from the Open Quantum Materials Database"}, "ground_state": {"method": "r²SCAN", "program": "dft", "energy_above_hull_meV_per_atom": 83}, "notes_on_the_results": {"notes": ["Another structure of this formula, one built by analogy with a form of CrAl₃, in space group I4/mmm, lies 20 meV per atom below the crystal.", "No lower state came from starting with parallel or opposed spins."]}}